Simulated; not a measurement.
{"formula": "K2PbSnBr6", "space_group": "R3", "property": "relaxed structure and formation energy", "method": {"name": "r²SCAN+rVV10", "program": "dft"}, "notes": ["A learned potential took the relaxation's first steps, and DFT finished it. No distortion of lower symmetry was looked for, except any that an order of spins or orbitals brings, so the crystal may be unstable against one.", "The values with spin–orbit coupling rest on a further run, with no atom moved. All the others leave it out. In our tests on four compounds of Pb, formation energies lay 0.12 eV per atom below measured enthalpies on average without the coupling, and 0.03 below with it.", "The hull is built from a list of measured and predicted phases of these elements, in the same method. Most of those were relaxed by a learned potential and then loosely by DFT, which in a few left the potential's cell as it was.", "Without spin–orbit coupling, which lowers free atoms of Tl, Pb, Bi and Po, the cohesive energy is too high.", "A label such as K1 counts that element's sites, in the structure's order.", "The formation energy is relative to bcc K, fcc Pb, grey Sn and solid Br₂.", "Our list of phases has no other structure of this formula, so none was compared.", "Without spin–orbit coupling, the gap in r²SCAN+rVV10 of a halide of Tl or Pb is typically about 10% too narrow.", "With spin–orbit coupling a gap in r²SCAN+rVV10 is usually too narrow, so it needn't be nearer the real one than the gap without."], "values": {"formation_energy_eV_per_atom": -1.336, "energy_above_hull_meV_per_atom": 41, "cohesive_energy_eV_per_atom": 3.07, "band_gap_eV": 2.3, "gap_is_direct": true, "least_direct_gap_eV": 2.3, "density_g_per_cm3": 4.0, "volume_Å3_per_atom": 36.65, "magnetic_order": "none", "formation_energy_with_spin_orbit_eV_per_atom": -1.304, "band_gap_with_spin_orbit_eV": 1.53, "least_direct_gap_with_spin_orbit_eV": 1.55, "dimensions_of_bonding": 3, "is_polar": true, "nearest_neighbours_Å": {"Sn–Br": 2.93, "Pb–Br": 2.99, "K–Br": 3.24}, "neighbours": {"K1": "6 Br (3 at 3.24 and 3 at 3.37 Å)", "K2": "6 Br (3 at 3.24 and 3 at 3.37 Å)", "Pb": "6 Br (3 at 2.99 and 3 at 3.03 Å) [PbBr₆ octahedron, angles 86 to 98°]", "Sn": "6 Br (3 at 2.93 and 3 at 2.99 Å) [SnBr₆ octahedron, angles 86 to 98°]", "Br1": "1 Sn at 2.99 Å, 1 Pb at 2.99 Å and 2 K at 3.24 and 3.37 Å", "Br2": "1 Sn at 2.93 Å, 1 Pb at 3.03 Å and 2 K at 3.24 and 3.37 Å"}, "lowest_mixture_of_other_formulas": [{"formula": "KPb2Br5", "space_group": "P2_1/c", "share_of_atoms": 0.4, "formation_energy_eV_per_atom": -1.308, "structure_is_from": "the Materials Project"}, {"formula": "KSn2Br5", "space_group": "I4/mcm", "share_of_atoms": 0.4, "formation_energy_eV_per_atom": -1.143, "structure_is_from": "the Materials Project"}, {"formula": "KBr", "space_group": "Fm-3m", "share_of_atoms": 0.2, "formation_energy_eV_per_atom": -1.979, "structure_is_from": "the Materials Project"}], "energy_above_that_mixture_meV_per_atom": 41}, "structure": {"cell": {"a": 8.012, "c": 19.781}, "sites": [["K", "3a", 0, 0, 0], ["K", "3a", 0, 0, 0.4992], ["Pb", "3a", 0, 0, 0.2146], ["Sn", "3a", 0, 0, 0.7137], ["Br", "9b", 0.065, 0.3518, 0.7884], ["Br", "9b", 0.069, 0.7107, 0.29]], "relaxed_in": "r²SCAN+rVV10", "before_relaxation": {"source": "a calculated one from the Alexandria database", "space_group": "R3", "cell": {"a": 8.06, "c": 20.653}, "sites": [["K", "3a", 0, 0, 0], ["K", "3a", 0, 0, 0.4992], ["Pb", "3a", 0, 0, 0.21], ["Sn", "3a", 0, 0, 0.7094], ["Br", "9b", 0.0658, 0.3456, 0.7847], ["Br", "9b", 0.0692, 0.7167, 0.2863]]}}, "notes_on_the_results": {"notes": ["Through its 6 Br, Pb shares corners with 6 Sn. Through its 6 Br, Sn shares corners with 6 Pb. That count leaves out K.", "No moments survive from a start with parallel spins.", "The band gap is direct, at Γ."], "on_the_method": {"known_error": "On compounds with a large volume per atom in our tests, it missed measured formation enthalpies by 0.06 eV per atom and volumes by 1.7% on average. Its competing phases and elements may have used any of our builds. Put on one zero, their energies agreed within 0.13 meV per atom in nine of ten, but about one magnetic run in fifty ended in another state."}}, "run_times": {"relaxation_and_ground_state": ["The learned potential PET-MAD, first guess at the structure, which DFT may not use (10 atoms): 27 s on 4 vCPUs (Intel Xeon).", "r²SCAN+rVV10 single point, 2 runs (10 atoms): 9 s (16 k-points) and 21 s (3×3×3 k-mesh, spin-polarised) on 4 vCPUs (Intel Xeon).", "r²SCAN+rVV10 relaxation (10 atoms, 3×3×3 k-mesh, 10 steps): 44 s on 4 vCPUs (Intel Xeon).", "r²SCAN+rVV10 relaxation (10 atoms, 5×5×5 k-mesh, 2 steps): 14 s on 16 vCPUs (Intel Xeon).", "r²SCAN+rVV10 single point with band energies (10 atoms, 3×3×3 k-mesh, bands at 43 k-points): 16 s on 16 vCPUs (Intel Xeon).", "r²SCAN+rVV10 single point with band energies, 3 runs (10 atoms, 3×3×3 k-mesh): from 10 s (bands at 3 k-points) to 16 s (bands at 15 k-points) on 4 vCPUs (Intel Xeon), summing to 37 s.", "r²SCAN+rVV10+SOC single point with band energies, 2 runs (10 atoms, 16 k-points): 13 s (bands at 8 k-points) and 14 s (with a search for the band edges over many further k-points) on 16 vCPUs (Intel Xeon).", "Together these used 24 vCPU-minutes."]}}